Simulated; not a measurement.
{"formula": "AgCrTiS4", "space_group": "Cm", "property": "magnetic ordering temperature, exchange couplings and magnons", "method": {"name": "r²SCAN fit to collinear orders' energies, with a classical Monte Carlo", "program": "The DFT code and UppASD 6.0.2", "known_error": "On insulators in our tests, it came within a quarter of the measured ordering temperature for 8 of 17, and was mostly too high."}, "notes": ["The couplings are from the energies of collinear orders, with the relaxed crystal held. 18 runs were made, in cells of up to 28 atoms. The k-meshes have 40 to 80 points.", "The magnons are from linear spin-wave theory without anisotropy.", "The Curie–Weiss temperature is much rougher than an ordering temperature, and can have the wrong sign where couplings compete.", "A coupling's neighbours are the number of such pairs that an atom of its first site has, on average.", "With the same couplings, quantum spins S would have mean-field and Curie–Weiss temperatures (S + 1)/S times as large as these classical ones.", "For Cr, Mn, Fe and Ni, r²SCAN's couplings are about 1.2 to 2.2 times too strong (judging by Alaei et al., arXiv:2504.15764). Classical spins order too low, which partly hides that in the temperature.", "The remaining notes are on the crystal's structure and ground state.", "r²SCAN can choose the wrong magnetic order, or give one to a crystal that really has none."], "caution": "Some of these results are doubtful; see the notes after them.", "values": {"neel_temperature_K": 22, "mean_field_temperature_K": 53, "curie_weiss_temperature_K": 27, "model_keeps_the_order": true, "magnon_bandwidth_meV": 20, "fastest_magnon_speed_km_per_s": 1.9, "slowest_magnon_speed_km_per_s": 0.47, "mean_spins_with_what_they_induce_μB": {"Cr": 3.0}, "chief_couplings": [{"pair": "Cr–Cr", "distance_Å": 3.48, "neighbours": 2, "spins": "parallel", "J_meV": 6.74}, {"pair": "Cr–Cr", "distance_Å": 5.98, "neighbours": 2, "spins": "opposed", "J_meV": 1.45}, {"pair": "Cr–Cr", "distance_Å": 6.92, "neighbours": 4, "spins": "opposed", "J_meV": -1.36}, {"pair": "Cr–Cr", "distance_Å": 6.97, "neighbours": 2, "spins": "parallel", "J_meV": -1.32}, {"pair": "Cr–Cr", "distance_Å": 7.22, "neighbours": 4, "spins": "opposed", "J_meV": -0.21}, {"pair": "Cr–Cr", "distance_Å": 7.26, "neighbours": 4, "spins": "parallel", "J_meV": -0.12}]}, "structure": {"cell": {"a": 14.007, "b": 3.484, "c": 5.982, "beta": 114.79}, "sites": [["Ag", "2a", 0, 0, 0], ["Cr", "2a", 0.2523, 0, 0.2697], ["Ti", "2a", 0.7474, 0, 0.7314], ["S", "2a", 0.1362, 0, 0.48], ["S", "2a", 0.3532, 0, 0.0296], ["S", "2a", 0.6485, 0, -0.0042], ["S", "2a", 0.8617, 0, 0.5324]], "relaxed_in": "r²SCAN", "starting_structure": "a calculated one from the Materials Project"}, "ground_state": {"method": "r²SCAN", "program": "dft", "energy_above_hull_meV_per_atom": 13, "magnetic_order": "antiferromagnetic"}, "notes_on_the_results": {"notes": ["They are fitted to E = −Σ J e·e over pairs of unit vectors, so a positive J favours parallel spins. There are 6 couplings, out to 7.3 Å, which take in those of longer bonds. The fit misses the energies by 0.15 meV per spin, where those energies span 19 meV per spin.", "All of one atom's couplings add up to: Cr +13.7 meV. In such a sum each counts as positive where it favours this order. In the model, parallel spins lie 3.4 meV per spin above this order, with the structure held.", "In the model this order is stable against every small turn, so no spiral, canting or other order lies lower.", "Couplings that oppose this order cancel 31% of those that favour it. The Monte Carlo's figure is sensitive to errors in that share.", "The remaining notes are on the crystal's structure and ground state.", "Another structure of this formula, one from the Materials Project in space group I2_12_12_1, lies 9 meV per atom below the crystal.", "Without a U, the gap in r²SCAN of a compound with moments on an open d shell can be several times too narrow."]}, "run_times": {"this_property": ["r²SCAN single point, 16 runs (spin-polarised): from 11 s (14 atoms, 80 k-points) to 42 s (28 atoms, 48 k-points) on 16 vCPUs (AMD EPYC), summing to 6.2 min.", "r²SCAN single point, 2 runs (14 atoms, 70 k-points, spin-polarised): 22 to 27 s each on 4 vCPUs (AMD EPYC).", "UppASD, classical Heisenberg Monte Carlo temperature scan with the model's ground state and spin waves (2 spins and 18 couplings per cell, supercells of some thousands of spins): 23 s on 16 vCPUs (AMD EPYC).", "Together these used 1.8 vCPU-hours."]}}